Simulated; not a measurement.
{"title": "The resistivity that dilute Pb adds to Al", "method": "Plane-wave PAW DFT in our DFT code, at 570 eV with a Fermi–Dirac smearing of 0.1 eV. In a small cell of 64 sites, r²SCAN relaxed each defect from one or more shaken starts with no symmetry, and the lowest end was searched for lower electronic and magnetic states in each functional but LAK, which is run without spin, and only where r²SCAN finds no moment. A moment that gains under 0.01 eV is dropped. That form, and up to two within 0.2 eV of it, were then relaxed with their symmetry held in a large cell of 216 sites at the crystal's own lattice, which chose between them. The resistivity is that of a lone defect in the infinite metal, to all orders in the large cell's self-consistent potential (on 4×4×4 k-points), and is averaged over its equivalent sites and orientations. One at.% is one defect for each 100 of the crystal's atoms. PBEsol, RPBE and LAK take the same structure, scaled to their own volume of the crystal. It's the cold, dilute limit, with no phonons, clusters or Kondo effect, and with no spin–orbit coupling unless that is named.", "our tests": "In our r²SCAN tests on about ten symmetric defects in six good metals, a denser mesh or a smearing of 0.04 eV changed the resistivity by at most 2%, and a cell of half the size by at most 4% (or 5% for one very weak scatterer). On 28 impurities' places, about twice as many fresh starts of the same kinds found nothing lower by more than about 0.01 eV, but other kinds of start often did. The functionals' spread is no bound on the error. Where H, B, C, N, O, F, P, S, Cl or Ar stands for a host atom, it was also searched from farther off that site. That found a lower form or pair at about one site in five, as their records say. Other guests had that search only in a few roomy hosts. About 600 of the searched sites also had a wider search in VASP, which led to a still lower form or pair at about 4% of them, so some of the rest probably have one too.", "lab check": "This method passed its lab check on elemental metals. The main method differed from the measured residual resistivities of 67 solutes and vacancies, in 12 elemental metals, by 30% on average, where our limit for passing is 35%. The 6 vacancies were off by a factor of 1.6 on average (5 too high), and the 12 solutes in cobalt by a factor of 1.6 on average (11 too low). The worst was a magnetic solute, too low by a factor of 4.9 in r²SCAN, but within a quarter in three other functionals. The main method differed from 6 less certain values, among them Ru's only two, by a factor of 2.3 on average. We found no measurement for Rh, Ir or a compound.", "host": {"formula": "Al", "structure": "fcc", "space group": "Fm-3m (225)", "a, b and c in r²SCAN, Å": [3.995, 3.995, 3.995]}, "defects": [{"defect": "Pb on the Al site", "the added resistivity in the dilute limit, in µΩ·cm per at.%, as a mean over directions": {"r²SCAN": 1.03, "PBEsol": 0.891, "RPBE": 0.885, "LAK": 1.02}, "the methods' range, as % of their mean": 15, "that resistivity from the small cell, in r²SCAN": {"relaxed": 0.985, "with the host's atoms left on their sites": 0.785, "relaxed, with spin–orbit coupling": 1.09}, "the relaxed defect, in r²SCAN": {"nearest atoms' distances from it, Å (and those of their sites in the perfect crystal)": ["12 Al at 2.95 (2.83)"], "largest move of a host atom, Å": 0.12, "swelling of the crystal at a fixed number of sites, Å³, from the stress": 17.7}, "search": {"starts": 1}}], "series": ["The resistivity of Pb in place of an atom in conductors for wiring", "The resistivity of foreign atoms on the Al site of Al"], "structures, in r²SCAN": {"crystal": {"primitive vectors, Å": [[0.0, 1.9977, 1.9977], [1.9977, 0.0, 1.9977], [1.9977, 1.9977, 0.0]], "atoms, Å": ["Al 0 0 0"], "supercell, in primitive vectors": [[6, 0, 0], [0, 6, 0], [0, 0, 6]]}, "Pb on the Al site": {"place in the crystal, Å": [0.0, 0.0, 0.0], "nearest atoms, from there": ["Pb 0 0 0", "Al 2.085 2.085 0", "Al -2.085 -2.085 0", "Al 2.085 0 2.085", "Al 0 -2.085 2.085", "Al -2.085 0 -2.085", "Al 0 2.085 -2.085", "Al 0 2.085 2.085", "Al -2.085 0 2.085", "Al -2.085 2.085 0", "Al 0 -2.085 -2.085", "Al 2.085 0 -2.085", "Al 2.085 -2.085 0", "Al 0 0 3.989", "Al 0 3.989 0", "Al -3.989 0 0", "Al 3.989 0 0", "Al 0 -3.989 0", "Al 0 0 -3.989"]}}, "run_times": ["r²SCAN relaxation of the perfect crystal in our DFT code (1 atoms): 3 s on 8 vCPUs (AMD EPYC).", "r²SCAN relaxations from several starts, without symmetry, in our DFT code (64 atoms): 88 s on 16 vCPUs (AMD EPYC).", "r²SCAN search for lower electronic states in our DFT code (64 atoms): 51 s on 16 vCPUs (Intel Xeon).", "PBEsol stresses of the perfect crystal, for its volume, in our DFT code (1 atoms): 5 s on 8 vCPUs (AMD EPYC).", "PBEsol search for lower electronic states in our DFT code (64 atoms): 32 s on 16 vCPUs (AMD EPYC).", "RPBE stresses of the perfect crystal, for its volume, in our DFT code (1 atoms): 6 s on 8 vCPUs (AMD EPYC).", "RPBE search for lower electronic states in our DFT code (64 atoms): 59 s on 16 vCPUs (Intel Xeon 6975P-C).", "r²SCAN relaxation in our DFT code (216 atoms): 68 s on 16 vCPUs (Intel Xeon 6975P-C).", "r²SCAN residual resistivity in our DFT code, 3 runs (64 to 216 atoms): 57 to 414 s each on 16 vCPUs (Intel Xeon, Intel Xeon 6975P-C).", "PBEsol residual resistivity in our DFT code (216 atoms): 272 s on 16 vCPUs (AMD EPYC 9755).", "RPBE residual resistivity in our DFT code (216 atoms): 219 s on 16 vCPUs (Intel Xeon 6975P-C).", "LAK stresses of the perfect crystal, for its volume, in our DFT code (1 atoms): 6 s on 8 vCPUs (AMD EPYC).", "LAK residual resistivity in our DFT code (216 atoms): 273 s on 16 vCPUs (Intel Xeon 6975P-C).", "r²SCAN+SOC residual resistivity in our DFT code (64 atoms): 378 s on 16 vCPUs (Intel Xeon).", "r²SCAN single point on the perfect supercell in our DFT code, 2 runs (64 to 216 atoms): 6 to 13 s each on 16 vCPUs (AMD EPYC).", "PBEsol single point on the perfect supercell in our DFT code (216 atoms): 13 s on 16 vCPUs (AMD EPYC).", "RPBE single point on the perfect supercell in our DFT code (216 atoms): 14 s on 16 vCPUs (AMD EPYC).", "r²SCAN stresses of the perfect crystal, for its volume, in our DFT code (1 atoms): 4 s on 8 vCPUs (AMD EPYC)."]}